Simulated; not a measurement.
{"formula": "Ca2(CN2)I2", "space_group": "C2/m", "property": "effective masses", "method": {"name": "r²SCAN+rVV10 without spin–orbit coupling or phonons, as the bare bands' conductivity masses, averaged over each edge's carriers at 300 K", "program": "The DFT code and BoltzTraP2 26.3.1", "known_error": "In our tests against HSE06 with spin–orbit coupling, r²SCAN's mean masses were 8% off for the electrons of 12 semiconductors and 13% off for the holes of nine, which were mostly too light."}, "notes": ["The layers lie in the ab plane.", "A carrier's mass is the harmonic mean over directions.", "The distance to the next band is the least at one k-point, among the states within 0.1 eV of the edge.", "Spin–orbit coupling on its heavy atoms can change the masses markedly.", "Coordinates of k are in the reciprocal axes of the conventional cell.", "The remaining notes are on the crystal's structure and ground state.", "The gap in r²SCAN+rVV10 is typically 20 to 30% too narrow, by our tests.", "With spin–orbit coupling a gap in r²SCAN+rVV10 is usually too narrow, so it needn't be nearer the real one than the gap without."], "structure": {"cell": {"a": 9.264, "b": 4.097, "c": 9.392, "beta": 95.88}, "sites": [["Ca", "4i", 0.3102, 0, 0.1622], ["C", "2a", 0, 0, 0], ["N", "4i", 0.1226, 0, 0.9613], ["I", "4i", 0.373, 0, 0.675]], "relaxed_in": "r²SCAN+rVV10", "starting_structure": "a calculated one, made by putting other elements into a structure from the Materials Project or the Crystallography Open Database and relaxing it with the learned potential PET-OMat"}, "values": {"electron_mass_mₑ": 1.1, "electron_masses_by_direction_mₑ": {"at 2° from the normal to the bc plane": 0.54, "along b": 2.2, "at 2° from c": 2.8}, "electron_mass_within_layers_mₑ": 0.88, "electron_density_of_states_mass_mₑ": 1.8, "effective_density_of_conduction_states_at_300_K_per_cm3": 6e+19, "conduction_bottom_at": "near k = (0.01, 0, −0.11)", "distance_to_the_next_conduction_band_eV": 0.1, "hole_mass_mₑ": 0.95, "hole_masses_by_direction_mₑ": {"along b": 0.35, "at 14° from c": 5.6, "at 14° from the normal to the bc plane": 14}, "hole_mass_within_layers_mₑ": 0.67, "hole_density_of_states_mass_mₑ": 3.4, "effective_density_of_valence_states_at_300_K_per_cm3": 1.6e+20, "valence_top_at": "near k = (0.59, 0, −0.23)", "distance_to_the_next_valence_band_eV": 0.05}, "ground_state": {"method": "r²SCAN+rVV10", "program": "dft", "energy_above_hull_meV_per_atom": 12, "magnetic_order": "none"}, "run_times": {"this_property": ["r²SCAN+rVV10 single point with band energies, 2 runs (7 atoms, 48 k-points): 8 s (bands at 2 k-points) and 12 s (bands at 86 k-points) on 4 vCPUs (Intel Xeon).", "r²SCAN+rVV10 single point with band energies, 4 runs (7 atoms, 48 k-points): from 4 s (bands at 277 k-points) to 14 s (bands at 320 k-points) on 16 vCPUs, summing to 36 s.", "BoltzTraP2, band interpolation and Boltzmann transport (7 atoms, 5 bands, 580 irreducible k-points): 8 s on 4 vCPUs (AMD EPYC).", "Together these used 11 vCPU-minutes."]}}